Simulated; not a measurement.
{"formula": "Y(SH)2I", "space_group": "P2_1/m", "property": "one free layer's structure and bands, and the energy to peel it off the crystal", "method": {"name": "r²SCAN+rVV10, with HSE06 for the gap that is marked so", "program": "dft", "known_error": "In our tests its exfoliation energies lay within the wide scatter of measurements for three crystals and 35% under the one measurement for a fourth, the gaps of 11 monolayers were on average a fifth narrower than tunnelling spectra give on a substrate (which itself narrows them), and the ionisation energies of three dichalcogenides were within 0.15 eV of the usual values on a substrate, so that with the narrow gaps their affinities came out 0.4 to 0.6 eV too large, while wide-gap BN's ionisation energy was 1.5 eV too small. Those tests were all without HSE06."}, "notes": ["The layer's other figures leave out spin–orbit coupling.", "The shortest contact between the crystal's layers is H–I.", "The layer was relaxed with about 14 Å of vacuum between its images, keeping its symmetry, and wasn't tested for distortions or unstable vibrations. Its cell is converged to about 0.3% by its stress, with any steps made between relaxations in fixed cells.", "The space group and the ground state are the bulk crystal's, as are the sizes of the errors in the later notes, though their warnings about the method hold for the layer too.", "The remaining notes are on the crystal's structure and ground state.", "The gap in r²SCAN+rVV10 is typically 20 to 30% too narrow, by our tests.", "With spin–orbit coupling a gap in r²SCAN+rVV10 is usually too narrow, so it needn't be nearer the real one than the gap without."], "caution": "Some of these results are doubtful; see the notes after them.", "structure": {"free_layer": {"layer_group_in_its_standard_setting": "p2_1/m11", "cell": {"a": 4.037, "b": 7.874, "gamma": 90.0}, "columns": ["element", "x", "y", "height_Å"], "atoms": [["Y", 0.75, 0.2539, -0.968], ["Y", 0.25, 0.7461, 0.968], ["H", 0.25, 0.9421, -2.507], ["H", 0.75, 0.7166, -1.863], ["H", 0.25, 0.2834, 1.863], ["H", 0.75, 0.0579, 2.507], ["S", 0.25, 0.9942, -1.226], ["S", 0.75, 0.6251, -0.733], ["S", 0.25, 0.3749, 0.733], ["S", 0.75, 0.0058, 1.226], ["I", 0.25, 0.366, -3.17], ["I", 0.75, 0.634, 3.17]], "relaxed_in": "r²SCAN+rVV10"}, "bulk_crystal": {"cell": {"a": 7.805, "b": 4.057, "c": 7.985, "beta": 102.16}, "sites": [["Y", "2e", 0.2259, 0.25, 0.3794], ["H", "2e", 0.1267, 0.25, 0.8211], ["H", "2e", 0.6633, 0.25, 0.257], ["S", "2e", 0.0381, 0.25, 0.6567], ["S", "2e", 0.6048, 0.25, 0.4041], ["I", "2e", 0.7181, 0.25, 0.9068]], "relaxed_in": "r²SCAN+rVV10", "starting_structure": "a calculated one, made by putting other elements into a structure from the Materials Project or the Crystallography Open Database and relaxing it with the learned potential PET-OMat"}}, "values": {"exfoliation_energy_meV_per_Å2": 22.2, "exfoliation_energy_meV_per_atom": 59, "layer_band_gap_eV": 2.7, "layer_gap_is_direct": true, "layer_valence_top_at": "Γ", "layer_conduction_bottom_at": "Γ", "layer_band_gap_hse06_eV": 3.3, "layer_band_gap_with_spin_orbit_eV": 2.56, "layer_ionisation_energy_eV": 6.24, "layer_electron_affinity_eV": 3.54, "layer_magnetic_order": "none", "layer_thickness_between_outermost_nuclei_Å": 6.34, "layer_strain_when_freed_percent": {"least": -0.5, "greatest": 0.9}, "layer_spacing_in_the_crystal_Å": 7.81, "shortest_contact_between_layers_Å": 2.92}, "ground_state": {"method": "r²SCAN+rVV10", "program": "dft", "energy_above_hull_meV_per_atom": 0, "magnetic_order": "none"}, "notes_on_the_results": {"notes": ["Where the edges lie is less sure than the gap, since other valleys may come close.", "In HSE06, by the DFT code, at the same positions and without spin–orbit coupling, the layer's gap is 3.30 eV, direct or nearly so. The crystal's gap in HSE06 is 3.12 eV.", "In the DFT code's r²SCAN+rVV10, the layer's gap is 2.56 eV with spin–orbit coupling and 2.70 eV without."]}, "run_times": {"this_property": ["r²SCAN+rVV10 single point, 5 runs (12 atoms): from 7 s to 20 s (both of those: 18 k-points, cell with vacuum) on 4 vCPUs, summing to 63 s.", "r²SCAN+rVV10 single point (12 atoms, 72 k-points): 10 s on 16 vCPUs (Intel Xeon).", "r²SCAN+rVV10 relaxation in a fixed cell, 4 runs (12 atoms, 18 k-points, cell with vacuum): from 7 s (5 steps) to 13 s (6 steps) on 16 vCPUs, summing to 38 s.", "r²SCAN+rVV10 single point with band energies, 2 runs (12 atoms, bands at 48 k-points, cell with vacuum): 10 s (18 k-points) and 10 s (16 k-points) on 16 vCPUs (AMD EPYC).", "r²SCAN+rVV10 single point with band energies, 2 runs (12 atoms, bands at 10 k-points, cell with vacuum): 16 s (18 k-points) and 16 s (16 k-points) on 4 vCPUs (Intel Xeon).", "HSE06 single point with band energies (12 atoms, 18 k-points, bands at 2 k-points): 38 s on 32 vCPUs (Intel Xeon).", "HSE06 single point (12 atoms, 48 k-points): 11 s on 16 vCPUs (AMD EPYC).", "r²SCAN+rVV10+SOC single point with band energies, 2 runs (12 atoms, 15 k-points, cell with vacuum): 8 s (bands at 10 k-points) and 12 s (with a search for the band edges over many further k-points) on 16 vCPUs (AMD EPYC).", "Together these used 53 vCPU-minutes."]}}